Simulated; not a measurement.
{"material": "A free film of tetragonal (P4₂/nmc) HfO2 with (110) faces, 6 layers of cations thick, at its crystal's own lattice, with 2 × (HCl taken up) on each face of the cell", "series": ["A free film of tetragonal (P4₂/nmc) HfO2 with (110) faces, 6 layers of cations thick, at its crystal's own lattice, with both faces ended alike. What changes is the ending.", "A free film of HfO2 with faces that come from the fluorite cube's {100}, 6 layers of cations thick, at its crystal's own lattice, with 2 × (HCl taken up) on each face of the cell. What changes is the phase and its face.", "A free film of tetragonal (P4₂/nmc) HfO2 with (110) faces, 6 layers of cations thick, at its crystal's own lattice, with n × (HCl taken up) on each face of the cell. What changes is the number n.", "A free film of a compound in the phase tetragonal (P4₂/nmc) with (110) faces, 6 layers of cations thick, at its crystal's own lattice, with 2 × (HCl taken up) on each face of the cell. What changes is the compound."], "method": "Plane-wave PAW DFT in VASP 6.6.1, with static nuclei and a 600 eV cutoff, on a neutral periodic film of Hf12O24Cl4H4 with 14 Å of vacuum and a dipole correction. It was cut from the crystal's r²SCAN+rVV10 structure (indexed on a cell of 3.565, 3.565 and 5.157 Å at 90.0°, 90.0° and 90.0°), with a face of 5.042 × 5.157 Å at 90.0°. Energies are on a 2×2 k-mesh that is shifted off Γ. Levels are on a 2×2 one with Γ, which can miss a band's edge, and so are HSE06's energies, as differences from r²SCAN+rVV10's. One-shot HSE06 is HSE06's energy and levels on r²SCAN+rVV10's orbitals, without self-consistency. There is no vibrational energy, substrate or electrode. The learned potential PET-MAD, with an electrostatic term of ours, relaxed 483 arrangements of a face on 1 cut of the crystal, with the inside held, and then 60 whole films. It also relaxed 2 starts made from the forms that like films take at another thickness or strain, in a smaller cell or in a like compound. With steps from PET-MAD, r²SCAN+rVV10 relaxed 4 structures, and this is the lowest that keeps the phase. The others ended +0.26, -0.56 and -1.43 eV from it. One that only DFT keeps may have little or no barrier against leaving its phase. No larger cell was searched, and no other phase unless this film or a like one fell into it. Every atom was free, with no symmetry. The other functionals' values are single points on that structure and on its crystal's. By our own marks, a film keeps its phase if at most a twentieth of its middle layers' bonds break, as few are new, and as vectors they lie within 0.3 Å of the crystal's on average, and keep 40% of the differences between their lengths. A bond that moves by over 1.2 Å counts as broken.", "known_errors": ["We have no measured energy for this sort of ending.", "The crystals' ionisation energies in HSE06, one-shot or self-consistent, against 9 from photoemission on oxides and GaN: 7% off on average (our mark is 10%), and 3 are too large in size; the changes between them are 71% off (mark 50%), and 24 of 27 go the right way. This missed our marks.", "A search with twice the effort, from another seed, found a lower form, by over 0.02 J/m², in 3 of 34 films with an ending or moved ions that keep their phase. The largest gain was 0.09 J/m², or 8% of their mean surface energy.", "The records give the forms so found, but a film with no such start may have missed as much.", "With hydrogen on the faces, the levels depend on which of several nearly tied arrangements is lowest. In 33 of our first 94 watered films with several forms, those within 0.1 eV of each other differed by over 0.5 eV in the vacuum's step, and by up to 1.9 eV, or 30% of an ionisation energy.", "In PBEsol, Quantum ESPRESSO's energies for each area differ from VASP's by 1.1% on average, in 82 of our bare films.", "On average over the 348 of our bare HfO2 films that had both, one-shot HSE06 differs from self-consistent HSE06 by 0.3% in the energy for each area, +0.05 eV (+0.6%) in the ionisation energy and +0.13 eV (+2.5%) in the gap.", "Another code, our DFT code, with its own PAW files, puts the polar, antipolar and tetragonal crystals' r²SCAN+rVV10 energies over the monoclinic's within 2.1 meV per cation of VASP's, and within 3.5%."], "doubts": ["Some of these results are doubtful; see the notes after them."], "thickness_at_the_crystal's_density_nm": 1.51, "r²SCAN+rVV10_phase": "Of the 48 bonds that its middle has as cut, it has broken 0, and it has made 0 new. As vectors they lie 0.11 Å from the crystal's, and have 100% of the differences between their lengths. The coordination there is 6.7. So it keeps its phase. It is only metastable, as another film that was found lies 1.43 eV a cell (119 meV per cation) lower in r²SCAN+rVV10, at the same lattice. Of the 48 bonds that that one's middle has as cut, it has broken 6, and it has made 0 new. As vectors they lie 0.72 Å from the crystal's, and have -38% of the differences between their lengths. The coordination there is 6.6. So it has left its phase, as it was cut. Of the compound's crystals that we calculated, each turned and strained to fit, the nearest to its middle is monoclinic (P2₁/c), with the atoms a root-mean-square 0.20 Å off, and the next is non-polar orthorhombic (Pbcn), at 0.34 Å. That is no close fit.", "energies": {"about": "The film's energy over that of its crystal and the gases, for the area of its two faces, so it's their mean. The cell takes up 4 HCl, as free molecules at 0 K.", "surface_energy_J_per_m2": {"r²SCAN+rVV10": 0.035, "r²SCAN": 0.045, "PBEsol": -0.005, "LDA": -0.253, "one-shot HSE06": 0.122, "HSE06": 0.116}, "the_compound's_usual_phase": "monoclinic (P2₁/c)", "the_film's_energy_over_that_phase's_crystal_and_the_gases_meV_per_cation": {"r²SCAN+rVV10": 137.2, "r²SCAN": 159.8, "PBEsol": 133.4, "LDA": 46.1, "one-shot HSE06": 188.6, "HSE06": 186.2}, "its_own_crystal's_part_of_that_meV_per_cation": {"r²SCAN+rVV10": 127.8, "r²SCAN": 147.5, "PBEsol": 134.8, "LDA": 114.6, "one-shot HSE06": 155.5, "HSE06": 154.7}, "coverage": "7.69 × (HCl taken up) per nm²", "energy_of_the_change_from_the_bare_film_eV": {"for": "each (HCl taken up)", "r²SCAN+rVV10": -1.827, "r²SCAN": -1.586, "PBEsol": -1.565, "LDA": -2.034, "one-shot HSE06": -1.415, "HSE06": -1.417, "methods_agree_on_the_sign": "yes"}}, "r²SCAN+rVV10_stress": {"about": "The film's stress beyond its crystal's, as the mean of its two faces. It's positive where a face would shrink, and x is along the cell's first axis.", "surface_stress_N_per_m": {"xx": -2.65, "yy": 0.02, "xy": 0.02}}, "levels_eV": {"the_top's_vacuum_over_the_bottom's": {"r²SCAN+rVV10": 0.01, "r²SCAN": 0.01, "PBEsol": 0.01, "LDA": 0.01, "HSE06": 0.0}, "about_the_edges": "Against the vacuum beside each face. The film's own edges are its last filled and first empty levels, wherever in the film they lie. The crystal's edges are those of the bulk, placed by the mean potential at the middle layers' cations, so they leave out surface states and confinement.", "the_film's_own_edges": {"r²SCAN+rVV10": {"top": {"ionisation_energy": 8.07, "electron_affinity": 3.73}, "bottom": {"ionisation_energy": 8.07, "electron_affinity": 3.73}, "gap": 4.34}, "one-shot HSE06": {"top": {"ionisation_energy": 8.72, "electron_affinity": 3.23}, "bottom": {"ionisation_energy": 8.72, "electron_affinity": 3.23}, "gap": 5.49}, "HSE06": {"top": {"ionisation_energy": 8.68, "electron_affinity": 3.37}, "bottom": {"ionisation_energy": 8.68, "electron_affinity": 3.37}, "gap": 5.3}}, "the_crystal's_edges": {"r²SCAN+rVV10": {"top": {"ionisation_energy": 8.91, "electron_affinity": 3.74}, "bottom": {"ionisation_energy": 8.9, "electron_affinity": 3.74}, "gap": 5.17}, "one-shot HSE06": {"top": {"ionisation_energy": 9.62, "electron_affinity": 3.28}, "bottom": {"ionisation_energy": 9.62, "electron_affinity": 3.27}, "gap": 6.34}, "HSE06": {"top": {"ionisation_energy": 9.67, "electron_affinity": 3.42}, "bottom": {"ionisation_energy": 9.66, "electron_affinity": 3.42}, "gap": 6.24}}, "change_in_the_crystal's_ionisation_energy_from_the_bare_film_as_the_faces'_mean": {"r²SCAN+rVV10": 0.61, "one-shot HSE06": 0.61, "HSE06": 0.63, "methods_agree_on_the_sign": "yes"}}, "r²SCAN+rVV10_structure": {"about": "Coordinations are Hoppe's effective ones, with their weighted bond lengths. An anion's charge is Bader's, with its hydrogens'. A face's anions are those down to 1.2 Å under its outer layer of cations.", "space_group_within_0.05_A": "P2_1", "its_cut_leaves_two_like_faces": true, "the_crystal": {"coordination": 6.8, "bond_A": 2.143, "bader_charge_e": 2.67, "anions": ["8 O on 4 cations at 2.21 Å, -1.33 e"]}, "layers_of_cations_from_the_top": {"coordination": [6.4, 6.9, 6.7, 6.7, 6.9, 6.4], "bond_A": [2.191, 2.153, 2.141, 2.141, 2.152, 2.191], "bader_charge_e": [2.62, 2.68, 2.67, 2.67, 2.68, 2.62]}, "spacings_between_them_A": [2.496, 2.545, 2.527, 2.546, 2.496], "their_changes_from_the_crystal's_percent": [-1.0, 1.0, 0.2, 1.0, -1.0], "each_face's_anions_and_any_foreign_ones_inside": {"top": ["2 Cl on 1 cation at 2.45 Å, -0.66 e", "2 O on 4 cations at 2.20 Å, -1.33 e", "2 OH on 2 cations at 2.11 Å, -0.66 e"], "bottom": ["2 Cl on 1 cation at 2.46 Å, -0.66 e", "2 O on 4 cations at 2.20 Å, -1.33 e", "2 OH on 2 cations at 2.11 Å, -0.66 e"]}, "cell_A": [[5.042, 0.0, 0.0], [0.0, 5.157, 0.0], [0.0, 0.0, 31.2]], "fractional_positions": {"Cl": "0.8648 0.1285 0.7754; 0.3739 0.6518 0.7717; 0.8726 0.3523 0.2283; 0.3632 0.8756 0.2246", "H": "0.3947 0.1281 0.7587; 0.9067 0.5966 0.7563; 0.4053 0.4076 0.2436; 0.8932 0.8757 0.2411", "O": "0.3578 0.1578 0.7287; 0.8738 0.6330 0.7263; 0.7575 0.2194 0.6684; 0.2648 0.7683 0.6677; 0.2571 0.2760 0.6578; 0.7465 0.7288 0.6553; 0.7360 0.3038 0.5854; 0.2476 0.7142 0.5839; 0.2450 0.2081 0.5793; 0.7343 0.8116 0.5761; 0.2451 0.3081 0.5011; 0.7463 0.2076 0.5004; 0.2460 0.7975 0.4995; 0.7447 0.6973 0.4989; 0.2331 0.1927 0.4239; 0.7444 0.7966 0.4207; 0.7466 0.2905 0.4161; 0.2352 0.7007 0.4145; 0.2460 0.2758 0.3447; 0.7561 0.7289 0.3421; 0.7642 0.2364 0.3322; 0.2564 0.7852 0.3315; 0.3725 0.3712 0.2736; 0.8563 0.8461 0.2712", "Hf": "0.0121 0.9954 0.7039; 0.5084 0.5003 0.7002; 0.0065 0.4968 0.6223; 0.5037 0.0031 0.6218; 0.4982 0.5073 0.5417; 0.0025 0.0046 0.5392; 0.5023 0.0005 0.4607; 0.9978 0.4976 0.4583; 0.0031 0.0015 0.3782; 0.5059 0.5080 0.3776; 0.0076 0.5044 0.2998; 0.5114 0.0092 0.2960"}}, "notes_on_the_results": {"doubts": ["Any faces with which it leaves its phase are passed over, so its faces needn't be those that it has at other thicknesses.", "No barrier towards the lower film was calculated, so this one may only rest on a shoulder on the way there.", "The bare film keeps this phase only while its symmetry is held, and the ending's energy counts from that held film."]}, "run_times": ["a crystal's r²SCAN+rVV10 relaxation in VASP, with steps from PET-MAD, 6 runs (12 atoms): 264 to 519 s each on 8 vCPUs (AMD EPYC).", "a search of the faces with the learned potential PET-MAD, 5 runs (36 to 44 atoms): 252 to 581 s each on 16 vCPUs (AMD EPYC, Intel Xeon).", "a film's r²SCAN+rVV10 relaxation in VASP, with steps from PET-MAD, 18 runs (36 to 44 atoms): 362 to 2,230 s each on 16 vCPUs (AMD EPYC, Intel Xeon).", "relaxations with the learned potential PET-MAD, 5 runs (36 to 44 atoms): 43 to 121 s each on 8 vCPUs (AMD EPYC, Intel Xeon).", "a film's single points in VASP, in r²SCAN+rVV10, r²SCAN, PBEsol and the LDA, with Bader's charges by critic2, 2 runs (36 to 44 atoms): 549 to 633 s each on 16 vCPUs (AMD EPYC).", "a film's one-shot HSE06 single point in VASP, after one in r²SCAN+rVV10, 2 runs (36 to 44 atoms): 351 to 421 s each on 16 vCPUs (AMD EPYC).", "a film's HSE06 single point in VASP, after one in r²SCAN+rVV10, 2 runs (36 to 44 atoms): 1,329 to 2,267 s each on 32 vCPUs (AMD EPYC, Intel Xeon).", "a crystal's single points in VASP, in r²SCAN+rVV10, r²SCAN, PBEsol and the LDA, with Bader's charges by critic2, 2 runs (12 atoms): 212 to 288 s each on 8 vCPUs (AMD EPYC).", "a crystal's one-shot HSE06 single point in VASP, after one in r²SCAN+rVV10, 3 runs (12 atoms): 132 to 157 s each on 8 vCPUs (AMD EPYC).", "a crystal's HSE06 single point in VASP, after one in r²SCAN+rVV10 (12 atoms): 391 s on 16 vCPUs (Intel Xeon).", "a crystal's HSE06 single point in VASP, after one in r²SCAN+rVV10, 2 runs (12 atoms): 583 to 947 s each on 32 vCPUs (AMD EPYC).", "a crystal's r²SCAN+rVV10 relaxation in VASP, with steps from PET-MAD, 3 runs (12 to 24 atoms): 415 to 482 s each on 16 vCPUs (AMD EPYC).", "a crystal's single points in VASP, in r²SCAN+rVV10, r²SCAN, PBEsol and the LDA, with Bader's charges by critic2 (12 atoms): 176 s on 16 vCPUs (AMD EPYC).", "a molecule's r²SCAN+rVV10 relaxation in VASP, and its single points in the other functionals (2 atoms): 239 s on 16 vCPUs (AMD EPYC)."]}